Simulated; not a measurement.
{"conductor": "MoP (WC type)", "space_group": "P-6m2 (187)", "shape": "a free-standing (0001) film with both faces ending in Mo", "atoms_in_the_bare_cut's_repeat": "Mo13P12", "nominal_thickness_nm_at_r²SCAN's_lattice": 3.98, "series": ["The (0001) films of MoP (WC type) with both faces ending in Mo"], "about": "The ballistic conductance counts the channels that are open along the current, with the atoms at rest. It's the most that this perfect periodic structure could pass, with ideal contacts, and isn't a resistivity: a real line conducts far less once it's longer than a mean free path, and roughness can scatter its surface's states most.", "method": "Plane-wave PAW DFT in VASP, in r²SCAN, PBEsol, RPBE and PBEsol+SOC, at 450 eV, with the datasets P and Mo_pv, about 15 Å of vacuum and no dipole correction. The structure is r²SCAN's, and in PBEsol and RPBE it's scaled evenly to that method's own bulk volume, without being relaxed again. PBEsol+SOC adds spin–orbit coupling to PBEsol's converged potential, without further self-consistency. The self-consistent run, which gives the work function, has a Gaussian smearing of 0.06 eV, and k-points that span 60 Å or more. In its fixed potential we took the bands and their slopes at 80 k-points in r²SCAN. Our own script then continued each level linearly across its cell of that mesh, found the chemical potential at 300 K, and averaged the number of open channels over the electrons' energies. The bulk's values are calculated likewise, along the same direction. The nominal thickness is that of a layer that holds the conductor's atoms at the bulk's mean volume for an atom. The excess energy is at 0 K, over as much of the bulk crystal as its atoms make, with the rest as Mo metal. That is a lower bound, as the conductor may form a richer compound before it can stand beside that element. 1 fΩ m² is 10⁻¹⁵ Ω m², and one quantum is 77.5 µS.", "structure_found_by": "It's a flat cut through the crystal. It keeps r²SCAN's bulk lattice along its plane, in the shortest repeat. PBEsol relaxed all its atoms, both as cut and from a shaken start with no symmetry. The shaken one ended no lower, to within 8 meV, so r²SCAN then relaxed the other. Longer repeats and other packings weren't searched, so it needn't be the lowest form, and a real film might reconstruct or break up. r²SCAN's relaxation has 0.1 eV of smearing, and k-points that span 40 Å or more. With those it also tried a start with parallel moments and one with mixed signs. No moment of 0.1 μB stayed that lowers the cell by 3 meV, so the final runs start with no spin.", "tests": "Our sums gave free electrons' exact conductance within 1% in one, two and three dimensions, but they can miscount at a node or a small gap, usually upwards, unless the mesh there is very fine. Several metals' bulk conductances are within about 1% of those that a second code, our DFT code, gave by another method, and CoSi's and CuAl2's within 3%. A finer mesh moved most tested bulks' by at most about 1%. In seven films, of Cu, Ru, Mo, NiAl, MoP, CoSi and NbAs, a cutoff of 600 eV, 5 Å more vacuum, denser k-points or a finer mesh for the bands moved r²SCAN's conductance by at most 1.1%, its excess energy by 0.4% and its work function by 0.03 eV (0.7%). ", "lab_check": "The conductance hasn't been checked against measurements. The work functions missed our check, on 24 clean faces of ten elements, in films of 1.5 nm or more, against Derry, Kern and Worth's recommended values (as arXiv:1902.07811 quotes them). On average r²SCAN's were 0.28 eV (5.9%) off, PBEsol's 0.20 eV (4.2%) and RPBE's 0.41 eV (8.7%), mostly too low, where our mark was 5%. Their changes between faces were 38 to 43% off, against a mark of 35%, though about 89% had the right sign.", "results": {"r²SCAN": {"ballistic_conductance_along": {"[11-20]": {"in_quanta_of_2e2_over_h_per_nm_of_width": 28.9, "per_area_of_the_cross_section_per_fOhm_m2": 0.564, "the_bulk's_per_fOhm_m2": 0.6, "over_the_bulk's": 0.941, "quanta_with_the_chemical_potential_shifted_by_eV": {"-0.2": 28.7, "-0.1": 29.7, "+0.1": 27.9, "+0.2": 27.4}, "conductivity_over_the_bulk's_if_all_states_had_one_lifetime": 0.732}, "[1-100]": {"in_quanta_of_2e2_over_h_per_nm_of_width": 29.1, "per_area_of_the_cross_section_per_fOhm_m2": 0.567, "the_bulk's_per_fOhm_m2": 0.593, "over_the_bulk's": 0.955, "quanta_with_the_chemical_potential_shifted_by_eV": {"-0.2": 29.2, "-0.1": 29.9, "+0.1": 28.0, "+0.2": 27.6}, "conductivity_over_the_bulk's_if_all_states_had_one_lifetime": 0.732}}, "density_of_states_at_the_chemical_potential_per_eV_and_atom_of_the_conductor": 0.431, "the_bulk's_density_of_states": 0.369, "work_function_eV": 4.13, "excess_energy_eV_per_atom": 0.151, "excess_energy_per_nominal_surface_J_m2": 3.32}, "PBEsol": {"lengths_scaled_by": 0.993, "ballistic_conductance_along": {"[11-20]": {"in_quanta_of_2e2_over_h_per_nm_of_width": 31.0, "per_area_of_the_cross_section_per_fOhm_m2": 0.609, "the_bulk's_per_fOhm_m2": 0.628, "over_the_bulk's": 0.969, "quanta_with_the_chemical_potential_shifted_by_eV": {"-0.2": 30.3, "-0.1": 31.4, "+0.1": 29.6, "+0.2": 28.6}, "conductivity_over_the_bulk's_if_all_states_had_one_lifetime": 0.74}, "[1-100]": {"in_quanta_of_2e2_over_h_per_nm_of_width": 31.1, "per_area_of_the_cross_section_per_fOhm_m2": 0.611, "the_bulk's_per_fOhm_m2": 0.62, "over_the_bulk's": 0.986, "quanta_with_the_chemical_potential_shifted_by_eV": {"-0.2": 30.8, "-0.1": 31.7, "+0.1": 29.7, "+0.2": 28.7}, "conductivity_over_the_bulk's_if_all_states_had_one_lifetime": 0.74}}, "density_of_states_at_the_chemical_potential_per_eV_and_atom_of_the_conductor": 0.482, "the_bulk's_density_of_states": 0.384, "work_function_eV": 4.17, "excess_energy_eV_per_atom": 0.156, "excess_energy_per_nominal_surface_J_m2": 3.49}, "RPBE": {"lengths_scaled_by": 1.0061, "ballistic_conductance_along": {"[11-20]": {"in_quanta_of_2e2_over_h_per_nm_of_width": 30.1, "per_area_of_the_cross_section_per_fOhm_m2": 0.584, "the_bulk's_per_fOhm_m2": 0.604, "over_the_bulk's": 0.966, "quanta_with_the_chemical_potential_shifted_by_eV": {"-0.2": 29.5, "-0.1": 30.6, "+0.1": 28.8, "+0.2": 28.0}, "conductivity_over_the_bulk's_if_all_states_had_one_lifetime": 0.747}, "[1-100]": {"in_quanta_of_2e2_over_h_per_nm_of_width": 30.2, "per_area_of_the_cross_section_per_fOhm_m2": 0.586, "the_bulk's_per_fOhm_m2": 0.597, "over_the_bulk's": 0.981, "quanta_with_the_chemical_potential_shifted_by_eV": {"-0.2": 30.0, "-0.1": 30.8, "+0.1": 28.9, "+0.2": 28.2}, "conductivity_over_the_bulk's_if_all_states_had_one_lifetime": 0.747}}, "density_of_states_at_the_chemical_potential_per_eV_and_atom_of_the_conductor": 0.497, "the_bulk's_density_of_states": 0.408, "work_function_eV": 3.92, "excess_energy_eV_per_atom": 0.134, "excess_energy_per_nominal_surface_J_m2": 2.92}, "PBEsol+SOC": {"lengths_scaled_by": 0.993, "ballistic_conductance_along": {"[11-20]": {"in_quanta_of_2e2_over_h_per_nm_of_width": 30.7, "per_area_of_the_cross_section_per_fOhm_m2": 0.603, "the_bulk's_per_fOhm_m2": 0.627, "over_the_bulk's": 0.962, "quanta_with_the_chemical_potential_shifted_by_eV": {"-0.2": 30.2, "-0.1": 31.3, "+0.1": 29.4, "+0.2": 28.7}, "conductivity_over_the_bulk's_if_all_states_had_one_lifetime": 0.729}, "[1-100]": {"in_quanta_of_2e2_over_h_per_nm_of_width": 30.8, "per_area_of_the_cross_section_per_fOhm_m2": 0.604, "the_bulk's_per_fOhm_m2": 0.619, "over_the_bulk's": 0.975, "quanta_with_the_chemical_potential_shifted_by_eV": {"-0.2": 30.6, "-0.1": 31.4, "+0.1": 29.4, "+0.2": 28.7}, "conductivity_over_the_bulk's_if_all_states_had_one_lifetime": 0.729}}, "density_of_states_at_the_chemical_potential_per_eV_and_atom_of_the_conductor": 0.478, "the_bulk's_density_of_states": 0.385}}, "agreement_on_the_conductance_per_area": {"[11-20]": {"range_across_methods_as_percent_of_their_mean": 8, "it_is": "below the bulk's in every method"}, "[1-100]": {"range_across_methods_as_percent_of_their_mean": 7, "it_is": "within 3% of the bulk's in at least one method"}}, "inside_the_film": {"about": "In r²SCAN. The shares of the conductance along [11-20] weigh each state by its projections on the atoms' spheres, which favour d orbitals.", "layers": 25, "spacings_of_the_top_layers_in_the_bulk_and_here_A": [[1.59, 1.393], [1.59, 1.686], [1.59, 1.575]], "percent_of_the_conductance_by_layer_from_the_top": [["Mo", 8.4], ["P", 0.3], ["Mo", 9.4], ["P", 0.5], ["Mo", 7.0], ["P", 0.5], ["Mo", 6.5], ["P", 0.4], ["Mo", 6.5], ["P", 0.4], ["Mo", 6.5], ["P", 0.3], ["Mo", 6.7], ["P", 0.3], ["Mo", 6.5], ["P", 0.4], ["Mo", 6.5], ["P", 0.4], ["Mo", 6.5], ["P", 0.5], ["Mo", 7.0], ["P", 0.5], ["Mo", 9.4], ["P", 0.3], ["Mo", 8.4]], "surface_states": {"about": "States with over three quarters of their weight within 5 Å of the outermost atoms. We haven't tested which of them are topological.", "percent_of_the_conductance": 11, "percent_of_the_atoms_that_lie_there": 32}}, "structure_in_r²SCAN": {"repeat_A": [[3.2359, 0.0, 0.0], [1.618, 2.8024, 0.0]], "currents'_directions": {"[11-20]": [1.0, 0.0, 0.0], "[1-100]": [0.0, -1.0, 0.0]}, "atoms_A": [["Mo", 0.0, 0.0, 7.603], ["P", 1.618, 0.934, 8.996], ["Mo", 0.0, 0.0, 10.681], ["P", 1.618, 0.934, 12.257], ["Mo", 0.0, 0.0, 13.869], ["P", 1.618, 0.934, 15.462], ["Mo", 0.0, 0.0, 17.055], ["P", 1.618, 0.934, 18.648], ["Mo", 0.0, 0.0, 20.238], ["P", 1.618, 0.934, 21.83], ["Mo", 0.0, 0.0, 23.419], ["P", 1.618, 0.934, 25.01], ["Mo", 0.0, 0.0, 26.6], ["P", 1.618, 0.934, 28.19], ["Mo", 0.0, 0.0, 29.781], ["P", 1.618, 0.934, 31.37], ["Mo", 0.0, 0.0, 32.962], ["P", 1.618, 0.934, 34.552], ["Mo", 0.0, 0.0, 36.145], ["P", 1.618, 0.934, 37.738], ["Mo", 0.0, 0.0, 39.331], ["P", 1.618, 0.934, 40.943], ["Mo", 0.0, 0.0, 42.519], ["P", 1.618, 0.934, 44.204], ["Mo", 0.0, 0.0, 45.597]]}, "run_times": ["r²SCAN relaxation of a bulk crystal, in VASP, 4 runs (1 to 2 atoms): 13 to 80 s each on 16 vCPUs (AMD EPYC).", "r²SCAN bands of a bulk crystal, in VASP (2 atoms): 307 s on 16 vCPUs (AMD EPYC).", "PBEsol relaxation of a bulk crystal, in VASP, 4 runs (1 to 2 atoms): 6 to 25 s each on 16 vCPUs (AMD EPYC).", "PBEsol bands of a bulk crystal, in VASP (2 atoms): 85 s on 16 vCPUs (Intel Xeon).", "RPBE relaxation of a bulk crystal, in VASP, 4 runs (1 to 2 atoms): 9 to 28 s each on 16 vCPUs (AMD EPYC).", "RPBE bands of a bulk crystal, in VASP (2 atoms): 112 s on 16 vCPUs (AMD EPYC).", "PBEsol bands with spin–orbit coupling of a bulk crystal, in VASP (2 atoms): 344 s on 16 vCPUs (AMD EPYC).", "PBEsol relaxation of a film, in VASP, 2 runs (25 atoms): 844 to 2,974 s each on 32 vCPUs (AMD EPYC, Intel Xeon).", "r²SCAN relaxation of a film, in VASP (25 atoms): 2,824 s on 32 vCPUs (Intel Xeon).", "r²SCAN single point of a film, in VASP, 2 runs (25 atoms): 1,543 to 2,372 s each on 32 vCPUs (AMD EPYC).", "r²SCAN bands of a film, in VASP (25 atoms): 1,677 s on 32 vCPUs (AMD EPYC).", "r²SCAN single point of a bulk crystal, in VASP, 2 runs (1 to 2 atoms): 17 to 59 s each on 16 vCPUs (AMD EPYC, Intel Xeon).", "PBEsol bands of a film, in VASP (25 atoms): 1,410 s on 16 vCPUs (Intel Xeon).", "PBEsol single point of a bulk crystal, in VASP, 2 runs (1 to 2 atoms): 12 to 16 s each on 16 vCPUs (AMD EPYC, Intel Xeon).", "RPBE bands of a film, in VASP (25 atoms): 1,324 s on 32 vCPUs (AMD EPYC).", "RPBE single point of a bulk crystal, in VASP, 2 runs (1 to 2 atoms): 9 to 16 s each on 16 vCPUs (AMD EPYC).", "PBEsol bands with spin–orbit coupling of a film, in VASP (25 atoms): 4,475 s on 16 vCPUs (Intel Xeon)."]}